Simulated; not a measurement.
{"material": "amorphous SiO₂", "defect": "Pd in place of Si", "method": "These results are calculated by density functional theory, in the hybrid HSE06 unless a key names another functional. The film is modelled by 6 periodic cells, with no surface, which were chosen from 12 for a low energy, a wide gap and few dangling bonds. First the learned potential PET-MAD-S 1.6 quenched them from the melt at about 80 K/ps, with springs to keep hot anions from pairing. r²SCAN then aged each by keeping whichever of over 100 local disturbances lowered it, and r²SCAN+rVV10 relaxed it to zero stress. Plain r²SCAN then relaxed its atoms once more. Each site is a random Si atom of a cell. The film only relaxes about the defect, and isn't melted or annealed with it, so an impurity that was there during growth may be bonded otherwise. Our plane-wave PAW DFT code relaxed each charge at fixed volume and spin, first in r²SCAN (500 eV) from distorted starts and from the neighbouring charges' structures, and then in HSE06 (450 eV) from the best of those, at the k-point (¼, ¼, ¼), with Γ too for the band edges. Spin–orbit coupling and zero-point motion are left out. Charged cells have Kumagai and Oba's correction, and vertical levels that of Gake et al., both in our own code, with the film's dielectric constants from perturbation theory in r²SCAN, at Γ in one to three of its cells.", "known_error": "In our tests, mostly on vacancies, H and main-group guests in oxides and nitrides, a site's thermodynamic level in HSE06 moved by 0.05 eV in VASP at the same structures (root mean square), by 0.2 in a cell four times as large, and by 0.2 with 60% more starts, which moved a mean of six sites by 0.1. Most hardly moved, and a few by 1 eV or more. Those starts moved HSE06's vertical levels by 0.4 eV, and formation energies in both HSE06 and r²SCAN by 0.2, apart from two sites in Si₃N₄. Where we compared them, HSE06's gaps of such cells lay from about 1.5 eV under measured ones (SiO₂ and AlN) to about 1 over (Nb₂O₅), so whether a level near an edge is in a real film's gap isn't settled.", "check_against_measurements": "In HSE06, eleven vertical levels in amorphous oxides were 0.9 eV from measured absorption, photoemission and detrapping energies (root mean square), which misses our bar of 0.6, though an absorption also has the attraction that these leave out. The error in a change was 1.2 eV, against 2.1 for predicting none. HSE06's thermodynamic levels in two silicate glasses failed against redox potentials in melts: under 80% of pairs were in order, and changes were worse than predicting none. A melt compensates each charge and these cells don't, and the errors follow the defect's charge, by about 1 eV for each unit.", "warnings": ["Some of these results are doubtful; see the notes after them."], "definitions": "A level is the Fermi level at which two relaxed charges are equal in energy, whatever barrier lies between them. A vertical level keeps the atoms of its first charge, and has no attraction between electron and hole. Each method's edges are its own highest filled and lowest empty levels of the same cell with nothing added. They can be tail states, and they and the film's own traps can lie on the miscoordinated atoms that a fast quench leaves. U is the level at which a charge gains an electron less that at which it loses one. It is given only at sites where every carrier is on or beside the defect, and the spin on the Pd changes in both steps with no bond between anions made or broken, so its mean needn't be the difference of the mean levels. A carrier counts as spread if under about half of it lies in a sphere of 15 atoms' volume. So small a cell can't hold a shallow, hydrogen-like state. A state with no unpaired electron is spin-restricted. Each method has its own state of each charge, which is the lowest that it found, except that one with a spread carrier has to be 0.7 eV lower to count, and one with a carrier trapped elsewhere 0.5 eV. Charges that weren't tried can be lower, as the film itself can trap further carriers. A bond is any contact within 0.45 Å of the covalent radii's sum that no third atom bridges at over 80°. Formation energies have the Fermi level at the method's own valence edge, and exchange atoms with fcc Pd and Si. They leave out what the glass itself gained, where undoing the defect shows a gain. If the Pd held all the change, its formal valence would be the charge plus 4. An atom's spin or share is that in its Voronoi cell.", "charges_tried": ["+1", "0", "−1", "−2"], "charges_left_out_as_too_large_for_the_cell": ["−3", "−4"], "site": "6 of 6", "place_angstrom": [4.62, 10.83, 6.95], "bonds_of_the_Si_that_was_there_in_r2scan": "O at 1.62, O at 1.62, O at 1.62, O at 1.63 Å", "the_host_cells_atoms_by_number_of_bonds_in_r2scan": {"O": {"2": 72}, "Si": {"4": 36}}, "structure_before_relaxing_made_from_the_r2scan_host": {"lattice_angstrom": [[11.895, -0.315, -0.535], [-0.315, 11.763, -0.245], [-0.535, -0.245, 11.568]], "positions_angstrom": {"O1": [7.01, 2.31, 7.44], "O2": [3.79, 7.68, 5.48], "O3": [6.27, 6.72, 5.61], "O4": [5.13, 6.77, 0.76], "O5": [3.93, 9.84, 2.13], "O6": [6.2, 2.15, 0.77], "O7": [4.77, 0.91, 2.58], "O8": [8.99, 0.63, 6.83], "O9": [10.83, 5.07, 5.82], "O10": [11.4, 1.51, 8.77], "O11": [4.18, 3.23, 3.4], "O12": [0.66, 2.2, 5.0], "O13": [10.05, 10.08, 6.47], "O14": [0.04, 6.63, 8.41], "O15": [2.13, 10.5, 0.28], "O16": [8.41, 5.44, 6.81], "O17": [2.08, 1.24, 6.97], "O18": [3.14, 10.77, 6.29], "O19": [2.69, 3.73, 0.5], "O20": [10.22, 3.77, 8.01], "O21": [8.09, 3.7, -0.16], "O22": [11.34, 9.87, 0.41], "O23": [8.19, 1.07, -0.55], "O24": [7.39, 6.51, 1.95], "O25": [7.14, 1.1, 5.07], "O26": [2.71, 5.65, 10.67], "O27": [1.07, 5.8, 0.58], "O28": [11.13, 7.71, 5.82], "O29": [10.66, 0.18, 4.89], "O30": [2.34, 1.82, 2.39], "O31": [4.39, 5.68, 4.0], "O32": [10.57, 6.44, 10.13], "O33": [2.72, 7.92, 7.86], "O34": [10.15, 0.17, 10.63], "O35": [3.76, 1.35, 0.21], "O36": [8.92, 3.07, 5.81], "O37": [5.31, 3.92, 5.64], "O38": [3.78, 5.61, 7.1], "O39": [8.96, 4.37, 2.26], "O40": [5.44, 11.28, 0.52], "O41": [9.53, -0.34, 1.28], "O42": [0.64, 4.11, 9.96], "O43": [2.88, 8.02, 0.55], "O44": [6.59, 4.36, 3.34], "O45": [10.07, 8.13, 8.19], "O46": [5.7, 10.63, 5.77], "O47": [10.46, 4.79, 0.2], "O48": [4.04, 7.93, 10.1], "O49": [5.84, 2.22, 9.77], "O50": [2.49, 10.02, 9.41], "O51": [0.55, 3.34, 7.46], "O52": [8.44, 6.0, 4.28], "O53": [2.68, 3.6, 5.96], "O54": [6.37, 9.0, 1.28], "O55": [4.45, 3.1, 7.88], "O56": [3.46, 1.0, 4.77], "O57": [0.42, 8.62, 10.13], "O58": [10.0, 2.28, 0.91], "O59": [5.52, 7.82, 3.32], "O60": [1.1, 1.72, 0.12], "O61": [11.25, 7.17, 1.14], "O62": [8.12, 10.59, 4.76], "O63": [6.15, 10.86, 3.13], "O64": [8.51, 7.96, 6.07], "O65": [1.36, 9.08, 2.39], "O66": [5.13, 0.51, 7.88], "O67": [4.7, 9.65, 8.07], "O68": [0.16, 11.23, 9.79], "O69": [-0.16, 0.5, 3.05], "O70": [0.94, 11.39, 4.85], "O71": [10.65, 9.41, 2.6], "O72": [1.41, 6.48, 6.14], "Si73": [6.69, 2.12, 11.11], "Si74": [2.58, 0.16, 5.86], "Si75": [11.22, 7.31, 8.96], "Si76": [-0.22, 8.99, 2.05], "Si77": [2.59, 9.38, 1.37], "Si78": [11.45, 6.03, 0.0], "Si79": [4.05, 4.07, 6.67], "Si80": [5.48, 10.26, 1.8], "Si81": [9.93, 8.48, 6.62], "Si82": [5.12, 0.99, 1.01], "Si83": [1.14, 10.05, 10.3], "Si84": [6.65, 11.24, 4.6], "Si85": [9.39, 3.79, 0.82], "Si86": [8.01, 1.81, 6.27], "Si87": [10.57, 10.74, 1.59], "Si88": [7.88, 6.53, 5.71], "Si89": [9.61, 0.86, 0.18], "Si90": [1.51, 4.69, 11.2], "Si91": [9.32, 11.23, 5.64], "Si92": [5.01, 7.03, 4.63], "Si93": [6.11, 7.49, 1.82], "Si94": [2.91, 6.91, 6.63], "Si95": [7.85, 5.31, 2.94], "Si96": [2.47, 2.16, 0.8], "Si97": [-0.25, 3.35, 8.85], "Si98": [0.13, 0.71, 4.62], "Si99": [1.46, 2.62, 6.36], "Si100": [9.59, 4.33, 6.61], "Si101": [5.17, 4.27, 4.07], "Si102": [5.61, 2.02, 8.21], "Si103": [-0.3, 0.79, 10.53], "Si104": [3.52, 8.88, 8.88], "Si105": [3.64, 1.73, 3.36], "Si106": [3.45, 6.96, 11.27], "Si107": [-0.07, 6.61, 6.78], "Pd108": [4.62, 10.83, 6.95]}}, "gap_in_hse06_ev": 7.48, "gap_in_r2scan_ev": 6.37, "levels": [{"charges": "+1/0", "above_valence_edge_in_hse06_ev": 0.55, "below_conduction_edge_in_hse06_ev": 6.94, "above_valence_edge_in_r2scan_ev": 0.04}, {"charges": "0/−1", "above_valence_edge_in_hse06_ev": 2.53, "below_conduction_edge_in_hse06_ev": 4.95, "above_valence_edge_in_r2scan_ev": 2.0}, {"charges": "−1/−2", "above_valence_edge_in_hse06_ev": 5.06, "below_conduction_edge_in_hse06_ev": 2.42, "above_valence_edge_in_r2scan_ev": 4.37}], "vertical_levels": [{"from_charge": "+1", "to_charge": "0", "above_valence_edge_in_hse06_ev": 1.58, "below_conduction_edge_in_hse06_ev": 5.91}, {"from_charge": "0", "to_charge": "+1", "above_valence_edge_in_hse06_ev": -0.37, "below_conduction_edge_in_hse06_ev": 7.85, "notes_on_hse06": ["Here it lies within the valence band."]}, {"from_charge": "0", "to_charge": "−1", "above_valence_edge_in_hse06_ev": 3.52, "below_conduction_edge_in_hse06_ev": 3.96}, {"from_charge": "−1", "to_charge": "0", "above_valence_edge_in_hse06_ev": 1.59, "below_conduction_edge_in_hse06_ev": 5.89}, {"from_charge": "−1", "to_charge": "−2", "above_valence_edge_in_hse06_ev": 6.28, "below_conduction_edge_in_hse06_ev": 1.21}, {"from_charge": "−2", "to_charge": "−1", "above_valence_edge_in_hse06_ev": 3.93, "below_conduction_edge_in_hse06_ev": 3.55}], "u_by_charge_in_hse06_ev": {"0": 1.98, "−1": 2.54}, "states_in_hse06": [{"charge": "+1", "unpaired_electrons": 1, "carriers": "on or beside the defect", "lowest_of_the_charges_tried_at_fermi_levels": "below 0.55 eV", "formation_energy_in_r2scan_ev": 11.0, "correction_included_in_hse06_ev": 0.55, "bonds_of_the_added_Pd": "O at 1.85, O at 1.86, O at 1.88, O at 1.88 Å", "atoms_with_most_spin": [{"atom": "O46", "spin": 0.46, "from_the_added_atom_angstrom": 1.9, "bonds": "Si at 1.68, Pd at 1.88 Å"}, {"atom": "O67", "spin": 0.27, "from_the_added_atom_angstrom": 1.9, "bonds": "Si at 1.67, Pd at 1.86 Å"}, {"atom": "Pd108", "spin": 0.23}, {"atom": "O18", "spin": -0.14, "from_the_added_atom_angstrom": 1.9, "bonds": "Si at 1.66, Pd at 1.88 Å"}], "other_minima": [{"uncorrected_energy_over_this_in_hse06_ev": 0.12, "unpaired_electrons": 3}, {"uncorrected_energy_over_this_in_hse06_ev": 0.85, "unpaired_electrons": 5}], "unpaired_electrons_tried_in_either_method": [1, 3, 5], "starts": {"HSE06": 9, "r²SCAN": 22}, "largest_force_ev_per_angstrom": 0.019, "relaxed_positions_of_atoms_that_moved_over_0.15_angstrom": {"O1": [6.97, 2.34, 6.83], "O6": [5.78, 2.11, -0.04], "O7": [4.88, 1.13, 2.26], "O8": [9.02, 0.73, 6.59], "O9": [10.95, 5.18, 5.8], "O10": [11.25, 1.49, 8.86], "O12": [0.81, 2.05, 5.0], "O13": [9.86, 10.11, 6.59], "O17": [2.39, 1.16, 6.87], "O18": [3.34, 10.64, 6.17], "O21": [7.96, 3.64, 0.11], "O23": [8.09, 1.03, -0.34], "O25": [7.56, 1.31, 4.49], "O27": [0.99, 5.65, 0.56], "O29": [10.86, -0.05, 4.9], "O34": [9.99, 0.11, 10.69], "O35": [3.43, 1.15, 0.07], "O36": [9.14, 3.2, 5.59], "O40": [5.26, 11.23, 0.28], "O43": [2.84, 7.94, 0.71], "O46": [5.65, 11.41, 5.32], "O48": [3.91, 7.92, 10.22], "O49": [6.65, 2.51, 9.41], "O51": [0.56, 3.03, 7.46], "O55": [4.62, 3.15, 7.86], "O56": [3.67, 0.92, 4.58], "O60": [0.85, 1.76, 0.25], "O63": [6.27, 10.98, 2.79], "O66": [5.57, 0.59, 8.28], "O67": [4.76, 9.68, 8.42], "O68": [0.07, 11.25, 9.92], "O69": [-0.07, 0.36, 3.05], "O70": [1.18, 11.28, 4.78], "O72": [1.45, 6.65, 6.15], "Si74": [2.82, 0.12, 5.7], "Si80": [5.43, 10.27, 1.6], "Si82": [4.92, 0.94, 0.65], "Si84": [6.86, 11.5, 4.16], "Si86": [8.2, 1.94, 5.88], "Si89": [9.55, 0.83, 0.31], "Si96": [2.31, 2.09, 0.78], "Si98": [0.29, 0.56, 4.6], "Si99": [1.58, 2.49, 6.37], "Si100": [9.72, 4.4, 6.52], "Si102": [5.92, 2.21, 8.02], "Si103": [-0.46, 0.78, 10.62], "Si104": [3.42, 8.89, 9.04], "Si105": [3.75, 1.76, 3.2], "Pd108": [5.01, 10.84, 6.99]}}, {"charge": "0", "unpaired_electrons": 2, "carriers": "on or beside the defect", "lowest_of_the_charges_tried_at_fermi_levels": "above 0.55 eV and below 2.53 eV", "formation_energy_in_r2scan_ev": 11.04, "bonds_of_the_added_Pd": "O at 1.87, O at 1.88, O at 1.90, O at 1.95 Å", "atoms_with_most_spin": [{"atom": "Pd108", "spin": 0.88}, {"atom": "O66", "spin": 0.3, "from_the_added_atom_angstrom": 1.9, "bonds": "Si at 1.63, Pd at 1.90 Å"}, {"atom": "O46", "spin": 0.28, "from_the_added_atom_angstrom": 1.9, "bonds": "Si at 1.63, Pd at 1.87 Å"}, {"atom": "O67", "spin": 0.25, "from_the_added_atom_angstrom": 1.9, "bonds": "Si at 1.63, Pd at 1.88 Å"}], "other_minima": [{"uncorrected_energy_over_this_in_hse06_ev": 0.11, "unpaired_electrons": 0}, {"uncorrected_energy_over_this_in_hse06_ev": 0.76, "unpaired_electrons": 4}], "unpaired_electrons_tried_in_either_method": [0, 2, 4], "starts": {"HSE06": 3, "r²SCAN": 18}, "largest_force_ev_per_angstrom": 0.011, "relaxed_positions_of_atoms_that_moved_over_0.15_angstrom": {"O1": [7.08, 2.48, 6.93], "O6": [5.78, 2.13, 0.03], "O7": [4.81, 1.07, 2.27], "O8": [9.05, 0.78, 6.61], "O9": [10.94, 5.21, 5.8], "O12": [0.73, 2.02, 5.0], "O13": [9.88, 10.14, 6.54], "O17": [2.29, 1.04, 6.84], "O18": [3.21, 10.49, 6.08], "O21": [7.93, 3.68, 0.23], "O23": [8.09, 1.11, -0.37], "O25": [7.54, 1.35, 4.55], "O27": [0.97, 5.68, 0.49], "O28": [11.12, 7.85, 5.9], "O29": [10.7, -0.04, 4.77], "O34": [9.99, 0.17, 10.68], "O35": [3.44, 1.18, 0.05], "O36": [9.17, 3.22, 5.56], "O39": [9.07, 4.45, 2.41], "O40": [5.27, 11.23, 0.3], "O42": [0.7, 4.06, 9.83], "O43": [2.83, 7.94, 0.73], "O46": [5.49, 11.49, 5.3], "O48": [3.91, 7.98, 10.26], "O49": [6.63, 2.71, 9.49], "O50": [2.29, 9.98, 9.43], "O51": [0.59, 3.04, 7.43], "O55": [4.63, 3.06, 7.86], "O56": [3.49, 0.84, 4.54], "O57": [0.27, 8.61, 10.29], "O60": [0.87, 1.81, 0.2], "O63": [6.27, 11.04, 2.81], "O66": [5.82, 0.6, 8.31], "O67": [4.69, 9.78, 8.45], "O68": [0.04, 11.24, 9.93], "O70": [1.01, 11.22, 4.77], "O72": [1.45, 6.63, 6.18], "Si74": [2.71, -0.03, 5.68], "Si80": [5.44, 10.31, 1.64], "Si82": [4.92, 0.94, 0.66], "Si83": [1.01, 10.04, 10.4], "Si84": [6.73, 11.55, 4.25], "Si85": [9.36, 3.77, 0.98], "Si86": [8.2, 1.98, 5.91], "Si96": [2.32, 2.14, 0.75], "Si98": [0.19, 0.54, 4.57], "Si99": [1.57, 2.41, 6.34], "Si100": [9.72, 4.42, 6.52], "Si102": [6.01, 2.21, 8.1], "Si103": [-0.45, 0.8, 10.6], "Si104": [3.43, 8.91, 9.02], "Si107": [-0.03, 6.77, 6.82], "Pd108": [4.88, 10.93, 6.98]}}, {"charge": "−1", "unpaired_electrons": 1, "carriers": "on or beside the defect", "lowest_of_the_charges_tried_at_fermi_levels": "above 2.53 eV and below 5.06 eV", "formation_energy_in_r2scan_ev": 13.04, "correction_included_in_hse06_ev": 0.3, "bonds_of_the_added_Pd": "O at 1.93, O at 1.94, O at 1.95, O at 1.96 Å", "atoms_with_most_spin": [{"atom": "Pd108", "spin": 0.62}, {"atom": "O66", "spin": 0.18, "from_the_added_atom_angstrom": 1.9, "bonds": "Si at 1.60, Pd at 1.93 Å"}, {"atom": "O18", "spin": 0.17, "from_the_added_atom_angstrom": 2.0, "bonds": "Si at 1.59, Pd at 1.96 Å"}], "other_minima": [{"uncorrected_energy_over_this_in_hse06_ev": 0.56, "unpaired_electrons": 3}], "unpaired_electrons_tried_in_either_method": [1, 3], "starts": {"HSE06": 2, "r²SCAN": 19}, "largest_force_ev_per_angstrom": 0.037, "relaxed_positions_of_atoms_that_moved_over_0.15_angstrom": {"O1": [7.12, 2.48, 6.9], "O6": [5.8, 2.12, -0.02], "O7": [4.81, 1.12, 2.24], "O8": [9.12, 0.81, 6.59], "O9": [10.98, 5.23, 5.8], "O12": [0.71, 1.99, 5.0], "O13": [9.87, 10.14, 6.52], "O17": [2.31, 1.0, 6.82], "O18": [3.26, 10.46, 5.98], "O20": [10.35, 3.78, 7.9], "O21": [7.93, 3.66, 0.18], "O23": [8.11, 1.09, -0.41], "O25": [7.69, 1.38, 4.46], "O27": [0.97, 5.67, 0.46], "O28": [11.16, 7.86, 5.91], "O29": [10.68, -0.11, 4.72], "O33": [2.87, 7.84, 8.01], "O35": [3.45, 1.18, 0.03], "O36": [9.22, 3.25, 5.56], "O39": [9.05, 4.43, 2.37], "O40": [5.27, 11.23, 0.31], "O42": [0.75, 4.05, 9.81], "O43": [2.81, 7.93, 0.76], "O46": [5.51, 11.79, 5.31], "O48": [3.94, 7.99, 10.33], "O49": [6.66, 2.69, 9.42], "O50": [2.34, 9.95, 9.44], "O51": [0.63, 3.02, 7.42], "O53": [2.74, 3.44, 6.0], "O55": [4.66, 2.99, 7.82], "O56": [3.43, 0.84, 4.49], "O57": [0.27, 8.62, 10.3], "O60": [0.88, 1.82, 0.18], "O62": [7.93, 10.66, 4.78], "O63": [6.26, 11.08, 2.83], "O66": [5.84, 0.55, 8.29], "O67": [4.77, 9.68, 8.45], "O68": [0.08, 11.23, 9.92], "O69": [-0.09, 0.36, 2.98], "O70": [1.01, 11.19, 4.77], "O72": [1.48, 6.62, 6.22], "Si73": [6.71, 2.2, 10.94], "Si74": [2.74, -0.08, 5.66], "Si82": [4.93, 0.95, 0.64], "Si84": [6.69, 11.63, 4.28], "Si86": [8.25, 1.99, 5.87], "Si94": [3.01, 6.89, 6.74], "Si96": [2.34, 2.14, 0.73], "Si98": [0.2, 0.51, 4.57], "Si99": [1.59, 2.37, 6.33], "Si100": [9.76, 4.42, 6.52], "Si102": [6.04, 2.12, 8.04], "Si104": [3.52, 8.91, 9.04], "Si105": [3.67, 1.73, 3.2], "Si106": [3.39, 6.95, 11.42], "Si107": [0.0, 6.78, 6.84], "Pd108": [4.94, 10.86, 6.92]}}, {"charge": "−2", "unpaired_electrons": 0, "carriers": "on or beside the defect", "lowest_of_the_charges_tried_at_fermi_levels": "above 5.06 eV", "formation_energy_in_r2scan_ev": 17.41, "correction_included_in_hse06_ev": 1.47, "bonds_of_the_added_Pd": "O at 1.98, O at 2.00, O at 2.00, O at 2.05 Å", "other_minima": [{"uncorrected_energy_over_this_in_hse06_ev": 0.38, "unpaired_electrons": 2}], "unpaired_electrons_tried_in_either_method": [0, 2], "starts": {"HSE06": 2, "r²SCAN": 14}, "largest_force_ev_per_angstrom": 0.021, "relaxed_positions_of_atoms_that_moved_over_0.15_angstrom": {"O1": [7.23, 2.59, 6.93], "O2": [3.89, 7.5, 5.6], "O6": [5.8, 2.11, -0.01], "O7": [4.78, 1.09, 2.24], "O8": [9.19, 0.87, 6.57], "O9": [11.0, 5.27, 5.8], "O12": [0.68, 1.94, 5.03], "O13": [9.87, 10.17, 6.5], "O14": [0.03, 6.78, 8.49], "O16": [8.57, 5.48, 6.82], "O17": [2.28, 0.87, 6.81], "O18": [3.24, 10.29, 5.82], "O20": [10.4, 3.78, 7.87], "O21": [7.92, 3.66, 0.24], "O23": [8.12, 1.11, -0.39], "O25": [7.71, 1.42, 4.47], "O27": [0.96, 5.68, 0.4], "O28": [11.19, 7.9, 5.93], "O29": [10.59, -0.14, 4.63], "O30": [2.33, 1.94, 2.3], "O31": [4.51, 5.68, 3.89], "O32": [10.39, 6.38, 10.1], "O33": [2.95, 7.76, 8.06], "O35": [3.45, 1.19, 0.01], "O36": [9.27, 3.29, 5.51], "O38": [3.72, 5.39, 7.21], "O39": [9.09, 4.46, 2.38], "O40": [5.29, 11.23, 0.33], "O42": [0.78, 4.06, 9.77], "O43": [2.8, 7.92, 0.78], "O46": [5.4, 11.99, 5.27], "O48": [3.94, 8.06, 10.37], "O49": [6.69, 2.76, 9.46], "O50": [2.24, 9.88, 9.4], "O51": [0.68, 2.96, 7.43], "O53": [2.8, 3.31, 6.02], "O55": [4.74, 2.89, 7.83], "O56": [3.28, 0.75, 4.42], "O57": [0.19, 8.62, 10.37], "O60": [0.9, 1.85, 0.16], "O62": [7.82, 10.72, 4.87], "O63": [6.25, 11.11, 2.86], "O66": [6.19, 0.52, 8.28], "O67": [4.7, 9.8, 8.47], "O68": [0.05, 11.23, 9.95], "O69": [-0.08, 0.34, 2.97], "O70": [0.91, 11.11, 4.8], "O72": [1.5, 6.61, 6.27], "Si73": [6.71, 2.21, 10.94], "Si74": [2.71, -0.24, 5.63], "Si75": [11.1, 7.35, 9.03], "Si79": [4.14, 3.89, 6.72], "Si82": [4.93, 0.94, 0.64], "Si83": [1.02, 10.02, 10.4], "Si84": [6.62, 11.71, 4.32], "Si85": [9.35, 3.76, 0.96], "Si86": [8.29, 2.04, 5.87], "Si91": [9.19, 11.27, 5.52], "Si94": [3.04, 6.82, 6.8], "Si97": [-0.17, 3.23, 8.75], "Si98": [0.16, 0.46, 4.58], "Si99": [1.62, 2.26, 6.33], "Si100": [9.8, 4.44, 6.5], "Si102": [6.17, 2.08, 8.06], "Si104": [3.53, 8.94, 9.03], "Si105": [3.64, 1.69, 3.21], "Si106": [3.4, 6.99, 11.42], "Si107": [0.03, 6.81, 6.86], "Pd108": [4.82, 11.03, 6.9]}}], "notes_on_the_results": {"warnings": ["HSE06 often shares a hole between two O in silica, as at five of our six sites of Al there, where spin resonance finds it on one."]}}